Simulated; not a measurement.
{"subject": "Diffusion of one Cu adatom on one layer of pseudomorphic Rh on Cu(111)", "series": ["Adatoms on one layer of pseudomorphic Rh on Cu(111), in which the adatom changes", "Cu adatoms on Cu(111), with a pseudomorphic cap beneath them, in which the cap changes"], "substrate": "The cell has Cu₄₈Rh₁₆ and one adatom, in 10.08 × 10.08 Å at 60°, and is 21.7 Å high. It was cut from the fcc crystal (a = 3.564 Å in PBEsol), with close-packed rows along x, and its lowest 32 atoms are held. The added element's arrangement is a chosen model, begun on the sites that continue the metal's own stacking, and wasn't compared with others, such as mixed, clustered or misfitted ones. The clean slab was relaxed in each semilocal method, also from one random shake, which found nothing lower by over 0.02 eV. No other reconstruction was tried, whatever the real face does.", "method": {"PBEsol": "Plane-wave PAW in the DFT code, with a cutoff of 420 eV (the middle of a smooth one), 3 × 3 k-points centred on Γ, Gaussian smearing of 0.15 eV extrapolated to zero, and a dipole correction. Sites and saddles were run without spin, unless a test of each found a lower magnetic state. Each site and saddle is converged to 0.03 eV/Å on DFT's own forces, and each saddle's DFT curvature along its path is negative or nearly zero, unless a doubt says otherwise. Forces had an SCF tolerance of 1e-6 eV an atom, which is looser than the default. Each energy had the default, and the program's search for lower electronic states. In a magnetic slab that search keeps the order of the slab's moments.", "r²SCAN+rVV10": "Converged in the same way at its own lattice constant (-0.1%), with a cutoff of 450 eV. Its points began at PBEsol's, and it had no search of its own for other sites or paths.", "RPBE": "Converged in the same way at its own lattice constant (+3.1%), with a cutoff of 420 eV. Its points began at PBEsol's, and it had no search of its own for other sites or paths.", "search": "The learned potential PET-MAD-S v1.6.0, corrected to this case's 13 PBEsol points, proposed the structures. From 6 unlike places it found 2 sites and traced 1 path between sites, and 4 exchanges with one surface atom, of which DFT followed the lowest if it came within about 0.6 eV of the hops. Every energy here is DFT's, but which sites a saddle joins, and the stability of each point in other directions, rest on that corrected potential. An exchange that DFT didn't follow can still end far below the adatom's lowest site.", "left_out": "The energies have no zero-point or thermal part, and no spin–orbit coupling. The cell is neutral, and the surface has no defects but those named."}, "known_errors": ["No measurement on a strained, capped, alloyed or partly covered metal was compared. Against 87 measured barriers on flat faces, mostly of metals, r²SCAN+rVV10's median error is 26% (0.08 eV), more often too high than too low, which misses our mark of 20%. Between cases that share an adatom or a substrate and differ by over 0.1 eV, it has the right order in 169 of 186 pairs, with a mean error of 47% of the mean difference. The measurements have errors too, and those of different laboratories sometimes differ severalfold. On the 67 that all three have, the median errors are 25% in r²SCAN+rVV10, 26% in PBEsol and 19% in RPBE.", "Against 26 measured adsorption energies of metal atoms, nearly all on metals, r²SCAN+rVV10's median error is 26% (0.53 eV; always guessing the measured median gives 15%), and it binds too strongly in 21. That misses our mark of 10%.", "A harder search from other starts, begun on another potential, was made for 24 random cases of this sort. It changed none of 31 barriers by over 0.03 eV, and 2 more had a value in only one of the searches. Rearranged structures are only met by chance, and it met one over 0.1 eV below the usual search's lowest in 1 of those cases. In one its lowest site was 1.6 eV (20%) higher.", "In 15 random cases on flat metals, two more layers with a finer k-mesh and more vacuum changed barriers by a mean of 0.01 eV (2% of their mean size) and at most 0.03 eV, and adsorption energies by a mean of 0.04 eV (1% or less of their mean size) and at most 0.14 eV. In 1 case the larger cell gave no barrier. In one more the two cells' lowest sites were unlike structures, 2.8 eV apart.", "In 11 random cases on flat metals, a wider cell changed barriers by a mean of 0.01 eV (3% of their mean size) and at most 0.07 eV, and adsorption energies by a mean of 0.04 eV (1% of their mean size) and at most 0.11 eV. In one more the two cells' lowest sites were unlike structures, 1.1 eV apart."], "meanings": "An adsorption energy is from the clean slab and the free atom, and is negative where the atom binds. A barrier for hopping is the highest saddle on the lowest route that was found from the adatom's lowest site to a copy of it, less that site's energy. A structure counts as rearranged, and not as a site, if an atom of the slab has left its place, or if the adatom lies over 2 Å below where it would touch the slab from above (by covalent radii).", "doubts": ["Some of these results are doubtful; see the notes after them."], "energies_eV": {"barrier for hopping, in the easiest direction": {"PBEsol": 0.075, "r²SCAN+rVV10": 0.062, "RPBE": 0.078}, "adsorption energy": {"PBEsol": -3.22, "r²SCAN+rVV10": -3.227, "RPBE": -2.448}}, "agreement_between_methods": ["The barrier for hopping spans 0.016 eV among these 3 methods, or 22% of their mean size.", "The adsorption energy spans 0.779 eV among these 3 methods, or 26% of their mean size.", "They agree on the sign of each energy that more than one of them gives."], "rates_per_second": {"about": "At 25, 100, 250 and 400 °C, for crossing one copy of that saddle from the site that its barrier counts from, by transition-state theory with no tunnelling or recrossing. Every method takes PBEsol's prefactors, which treat the adatom alone, on a held slab, as a quantum harmonic oscillator. The prefactors haven't been checked against measurements, and an error of 0.1 eV in a barrier changes a rate 49-fold at 25 °C and 5.6-fold at 400 °C.", "hopping, in the easiest direction": {"prefactor": "2.0e12, 2.0e12, 2.0e12, 2.0e12 (from vibrations of 2.6, 2.6 and 6.2 THz at the site, and 3.4 and 6.3 THz across the saddle)", "note": "The barrier is under 3 kT from 25 °C in PBEsol and r²SCAN+rVV10, and from 100 °C in RPBE. The motion is then no longer by separate hops, and the rate is only a scale.", "PBEsol": "1.1e11, 1.9e11, 3.8e11, 5.5e11", "r²SCAN+rVV10": "1.8e11, 2.9e11, 5.1e11, 6.9e11", "RPBE": "9.6e10, 1.8e11, 3.5e11, 5.2e11", "fastest_over_slowest": "1.9, 1.6, 1.4, 1.3"}}, "routes_in_PBEsol": {"barrier for hopping, in the easiest direction": "Routes of this height span the whole plane. On the corrected potential one of them has 2 moves, of 1.5 and 1.5 Å, and advances by (-2.5, 0.0) Å."}, "sites_and_saddles_in_PBEsol": {"lowest site": {"place": "an fcc hollow (above no atom of the second layer)", "nearest_neighbours_A": "3 Rh at 2.46", "height_over_the_clean_slab's_outermost_atom_A": 1.98, "most_displaced_atom_of_the_slab": "Rh, by 0.04 Å", "adatom's_Bader_charge_e": 0.26, "adatom's_Hirshfeld_moment_muB": 0.0, "change_in_the_work_function_eV": -0.65, "atoms_around_the_adatom_A": "Cu 0.00 0.00 0.00; Rh 1.29 -0.74 -1.96; Rh 0.00 1.49 -1.96; Rh -1.29 -0.74 -1.96; Rh 2.52 1.46 -1.96; Rh 0.00 -2.91 -1.96; Rh -2.52 1.46 -1.96"}, "saddle of the hop": {"energy_over_the_lowest_site_eV": 0.075, "place": "a bridge", "nearest_neighbours_A": "2 Rh at 2.40, 1 Rh at 2.83, 1 Rh at 2.84", "height_over_the_clean_slab's_outermost_atom_A": 1.96, "most_displaced_atom_of_the_slab": "Rh, by 0.15 Å", "adatom's_Bader_charge_e": 0.26, "adatom's_Hirshfeld_moment_muB": 0.0, "change_in_the_work_function_eV": -0.61, "adatom's_rough_share_of_the_motion_along_the_path": 0.9, "atoms_around_the_adatom_A": "Cu 0.00 0.00 0.00; Rh 0.66 -1.12 -2.02; Rh -0.64 1.13 -2.02; Rh -1.88 -1.08 -1.82; Rh 1.89 1.09 -1.81; Rh -0.63 -3.28 -1.95; Rh -3.15 1.10 -1.95; Rh 3.16 -1.09 -1.95; Rh 0.63 3.28 -1.96; Cu 0.65 0.38 -4.11"}, "other site 1": {"energy_over_the_lowest_site_eV": 0.0, "place": "an hcp hollow (above an atom of the second layer)", "nearest_neighbours_A": "3 Rh at 2.46", "height_over_the_clean_slab's_outermost_atom_A": 1.99, "most_displaced_atom_of_the_slab": "Rh, by 0.05 Å", "adatom's_Bader_charge_e": 0.25, "adatom's_Hirshfeld_moment_muB": 0.0, "change_in_the_work_function_eV": -0.64, "atoms_around_the_adatom_A": "Cu 0.00 0.00 0.00; Rh 0.00 -1.49 -1.96; Rh -1.29 0.74 -1.96; Rh 1.29 0.74 -1.95; Rh -2.52 -1.46 -1.98; Rh 2.52 -1.46 -1.98; Rh 0.00 2.91 -1.98; Cu 0.00 0.00 -4.12"}}, "clean_surface": {"work_function_eV": {"PBEsol": 5.51, "r²SCAN+rVV10": 5.47, "RPBE": 5.22}, "top_layer's_d_band_centre_from_the_Fermi_level_eV": {"PBEsol": {"Rh": -1.93}}, "largest_Hirshfeld_moment_of_an_atom_muB": {"PBEsol": 0.0, "r²SCAN+rVV10": 0.46, "RPBE": 0.0}}, "free_atom": {"moment_muB": {"PBEsol": 1.0, "r²SCAN+rVV10": 1.0, "RPBE": 1.0}}, "notes_on_the_results": {"doubts": ["For the lowest site, saddle of the hop and other site 1, the program warned in RPBE that it couldn't rule out a lower magnetic state.", "The clean slab is magnetic in r²SCAN+rVV10 (up to 0.46 μB on an atom), but not in PBEsol and RPBE. That magnetism may be an error of the functional, which its values then carry."]}, "run_times": ["r²SCAN+rVV10 relaxation of a bulk metal in the DFT code (1 atoms): 8 s on 8 vCPUs (AMD EPYC).", "r²SCAN+rVV10 relaxation of a clean slab (64 atoms): 806 s on 16 vCPUs (AMD EPYC).", "PBEsol relaxation of a bulk metal in the DFT code (1 atoms): 7 s on 8 vCPUs (AMD EPYC).", "PBEsol relaxation of a clean slab, 2 runs (64 atoms): 29 to 191 s each on 16 vCPUs (AMD EPYC).", "search for sites and paths on the learned potential PET-MAD-S v1.6.0 (65 atoms): 390 s on 8 vCPUs (AMD EPYC).", "PBEsol single points that steer the search in the DFT code, 3 runs (65 atoms): 25 to 104 s each on 16 vCPUs (AMD EPYC).", "search for sites and paths on the learned potential PET-MAD-S v1.6.0, corrected to the DFT points so far, 4 runs (65 atoms): 52 to 579 s each on 8 vCPUs (AMD EPYC).", "PBEsol points that settle a minimum, and its search for lower states, in the DFT code, 2 runs (65 atoms): 194 to 207 s each on 16 vCPUs (AMD EPYC).", "PBEsol points that settle a saddle, and its search for lower states, in the DFT code (65 atoms): 243 s on 16 vCPUs (AMD EPYC).", "PBEsol single point of a clean slab, with the search for lower states, in the DFT code (64 atoms): 208 s on 16 vCPUs (AMD EPYC).", "PBEsol states of a free atom in the DFT code (1 atoms): 11 s on 8 vCPUs (AMD EPYC).", "PBEsol single points for the adatom's vibrations in the DFT code, 2 runs (65 atoms): 90 to 103 s each on 16 vCPUs (AMD EPYC).", "r²SCAN+rVV10 single point of a clean slab, with the search for lower states, in the DFT code (64 atoms): 290 s on 16 vCPUs (AMD EPYC).", "r²SCAN+rVV10 states of a free atom in the DFT code (1 atoms): 31 s on 8 vCPUs (AMD EPYC).", "r²SCAN+rVV10 points that settle a minimum, and its search for lower states, in the DFT code, 2 runs (65 atoms): 278 to 286 s each on 16 vCPUs (AMD EPYC).", "r²SCAN+rVV10 points that settle a saddle, and its search for lower states, in the DFT code (65 atoms): 460 s on 16 vCPUs (AMD EPYC).", "RPBE relaxation of a bulk metal in the DFT code (1 atoms): 6 s on 8 vCPUs (AMD EPYC).", "RPBE relaxation of a clean slab, 2 runs (64 atoms): 44 to 376 s each on 16 vCPUs (AMD EPYC).", "RPBE single point of a clean slab, with the search for lower states, in the DFT code (64 atoms): 504 s on 16 vCPUs (AMD EPYC).", "RPBE states of a free atom in the DFT code (1 atoms): 11 s on 8 vCPUs (AMD EPYC).", "RPBE points that settle a minimum, and its search for lower states, in the DFT code, 2 runs (65 atoms): 505 to 569 s each on 16 vCPUs (AMD EPYC).", "RPBE points that settle a saddle, and its search for lower states, in the DFT code (65 atoms): 498 s on 16 vCPUs (AMD EPYC)."]}